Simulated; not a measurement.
{"formula": "Ba3Sn2Ge2", "space_group": "Immm", "property": "plasma frequency and Fermi velocity", "method": {"name": "r²SCAN", "program": "The DFT code and BoltzTraP2 26.3.1", "known_error": "In our tests on 28 metals, its plasma frequencies missed the measured ones by 13% in the median and were mostly too high, most of all in the magnets Fe and FeSn, at 1.7 and 2.6 times the measured."}, "notes": ["BoltzTraP2 interpolated the bands from 420 irreducible k-points. The sums over the Fermi surface are at 300 K, without spin–orbit coupling. The plasma frequency is Drude's, unscreened. All electrons are taken to have one mean free path λ, which isn't calculated. Correlations that make electrons heavier are left out."], "values": {"plasma_frequency_eV": 2.82, "rms_fermi_velocity_1e5_m_per_s": 4.14, "resistivity_times_mean_free_path_1e-16_ohm_m2": 29.9, "lowest_plasma_frequency_eV": 1.46, "highest_plasma_frequency_eV": 4.2, "resistivity_times_mean_free_path_along_best_axis_1e-16_ohm_m2": 15.3, "resistivity_times_mean_free_path_along_worst_axis_1e-16_ohm_m2": 83.4}, "structure": {"cell": {"a": 4.564, "b": 5.213, "c": 20.342}, "sites": [["Ba", "2a", 0, 0, 0], ["Ba", "4j", 0.5, 0, 0.1788], ["Sn", "4j", 0.5, 0, 0.3609], ["Ge", "4i", 0, 0, 0.4371]], "relaxed_in": "r²SCAN", "starting_structure": "a calculated one from the Alexandria database"}, "ground_state": {"method": "r²SCAN", "program": "dft", "energy_above_hull_meV_per_atom": 71, "magnetic_order": "none"}, "notes_on_the_results": {"notes": ["The plasma frequency is 4.20 eV along a, 2.03 along b and 1.46 along c, with a root mean square of 2.82. On their own k-mesh, these sums have 0.61 states per eV and atom at the Fermi level.", "The resistivity times λ is 15.3 × 10⁻¹⁶ Ω m² along a, 43.4 along b and 83.4 along c, with a harmonic mean of 29.9."]}, "run_times": {"this_property": ["r²SCAN single point with band energies (7 atoms, 240 k-points, bands at 62 k-points): 18 s on 4 vCPUs (Intel Xeon).", "r²SCAN single point with band energies, 4 runs (7 atoms, 240 k-points): from 11 s (bands at 192 k-points) to 14 s (bands at 320 k-points) on 16 vCPUs (AMD EPYC), summing to 53 s.", "BoltzTraP2, band interpolation and Boltzmann transport, 3 runs (7 atoms, 4 bands): from 2 s (62 irreducible k-points) to 5 s (420 irreducible k-points) on 4 vCPUs (Intel Xeon), summing to 9 s.", "Together these used 16 vCPU-minutes."]}}